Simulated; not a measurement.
{"property": "adsorption energy", "adsorbate": "SiH2Cl2", "adsorbate_name": "dichlorosilane", "adsorbate_formula": "H2Cl2Si", "surface": "bare rutile TiO₂(110)", "series": ["Adsorption of the chlorosilanes on bare rutile TiO₂(110), changing the number of Cl", "Adsorption of the disubstituted silanes, SiH2X2, on bare rutile TiO₂(110), changing the group X", "Adsorption of SiH2Cl2 on the bare (110) faces of rutile oxides, changing the metal", "Adsorption of SiH2Cl2 on bare TiO₂ and SrTiO₃, changing the form and face", "Adsorption of SiH2Cl2 on rutile TiO₂(110), changing how the surface is ended"], "definition": "The energy of the slab with one adsorbate, less those of the relaxed clean slab and the free adsorbate, so that a negative one means binding. It has no zero-point, thermal or spin–orbit term.", "method": "Plane-wave PAW DFT, with a dipole correction and Gaussian smearing of 0.01 eV, extrapolated to none. r²SCAN+rVV10 relaxed the slabs at a cutoff of 570 eV with a shifted 2×2 mesh. rev-vdW-DF2, RPBE-D3, HSE06-D3 and ωB97M-V are self-consistent single points on those structures, at 510 eV (570 for ωB97M-V). D3 is the dftd3 library's, with zero damping for RPBE and Becke–Johnson damping for HSE06. The free adsorbate is in a box, at Γ. The DFT code's cutoffs are the middle of a smooth edge, and its single points have its search for lower electronic states. The slab's runs have no spin, and that with the adsorbate was tested for a magnetic state.", "slab": "The slab was cut from the bulk crystal, with 3 trilayers, of which the lowest is held. Its back has split water, which stands in for the crystal below. Its cell has 78 O, 12 H and 36 Ti, and one adsorbate on one side, which is 0.87 per nm².", "search": "The learned potential PET-MAD with D3 proposed poses from 80 starts and 48 further moves, and a second search proposed other sites for a product. DFT took a few steps in 10 trials, and went on to relax 5. The search was for the whole molecule, and didn't look for its reactions, whose products may lie much lower. Starts were put in contact, so a barrier may lie between the gas and a structure here.", "known_errors": "Against 25 measured energies of small molecules on bare MgO, TiO₂ and ZnO, r²SCAN+rVV10 passed our check. It missed them by 0.12 eV on average (20% of their mean), always binding too strongly, and changes between like cases by 0.08 eV (23%). The other methods' errors in the energies were 9% in rev-vdW-DF2, 17% in RPBE-D3, 24% in HSE06-D3 and 19% in ωB97M-V. None of those adsorbates had Cl or Si, so this case counts as unchecked. In 76 adsorptions of molecules on silicon and, less often, its oxide and nitride, mostly weak ones, the mean differences from our values corrected to CCSD(T) were 8% (0.05 eV) for r²SCAN+rVV10, 10% for rev-vdW-DF2, 12% for ωB97M-V, 15% for RPBE-D3 and 17% for HSE06-D3. In 70 random cases, two searches that were at least as thorough as this one differed by over 0.05 eV in five (by up to 1.2 eV, or about 50%), and in a sixth only one of them found a minimum with the molecule whole. So a lower structure is missed in a few per cent or more. In 25 cases, 1.3 to 2 times the area moved the energy by 0.02 eV on average (1%), and 0.19 at most. In 27 cases on nine crystalline faces, a slab half as thick again moved it by 0.01 eV on average (1%) and 0.08 at most, but on rutile TiO₂(110) the thickness moved it by up to 0.3 eV (12%).", "notes": ["Binding on this face swings with the number of layers. On the bare slab, split water is bound about 0.1 eV (8%) more strongly than the mean for six and seven layers, and NH₃ within 2% of it. The slab's highest filled level lies in its lower half, about 0.3 eV inside the upper half's gap."], "doubts": ["Some of these results are doubtful; see the notes after them."], "adsorption_energy_eV": {"r²SCAN+rVV10": -0.83, "rev-vdW-DF2": -0.69, "RPBE-D3": -0.65, "HSE06-D3": -0.99, "ωB97M-V": -0.9}, "agreement": "The 5 functionals agree on the sign. They span 0.34 eV, or 41% of r²SCAN+rVV10's value.", "lower_product_from_another_start": {"about": "So in r²SCAN+rVV10 the whole adsorbate is at best metastable. The barrier to this wasn't calculated and may be high, and other products may lie lower.", "mesh": "This state may have a partly filled band, so it and the clean slab also had single points with a shifted 4×4 mesh. Those move its energy in r²SCAN+rVV10 only by 0.01 eV (0% of the first value), and the first mesh's values are kept.", "binding": "It is split into Cl2HSi (bonded to the surface's O and Ti) and H (bonded to the surface's O). Within the adsorbate 1 Si–H bond opened. Within the slab 1 Ti–O bond opened.", "energy_from_the_same_zero_eV": {"r²SCAN+rVV10": -1.82, "rev-vdW-DF2": -1.61, "RPBE-D3": -1.28, "HSE06-D3": -1.56, "ωB97M-V": null}, "why_null": {"ωB97M-V": "This state may have a partly filled band, which a hybrid with full exchange at long range doesn't suit."}}, "log10_of_the_desorption_rate_per_s": {"about": "Only an estimate, which takes the binding energy for the barrier. Its prefactor of 1e16 per second is assumed, and could be off by two or three powers of ten. Each 0.1 eV of error in the energy is about another, and r²SCAN+rVV10 mostly binds too strongly, so the true rate is probably higher, and may lie outside the range. A reaction may come first.", "150 °C": {"r²SCAN+rVV10": 6, "range_over_the_functionals": [4, 8]}, "300 °C": {"r²SCAN+rVV10": 9, "range_over_the_functionals": [7, 10]}}, "in_r²SCAN+rVV10": {"geometry": {"about": "A bond here is a distance within 0.4 Å of the sum of two covalent radii, or 0.3 Å with H.", "binding": "2 of its Cl are each bonded to 1 Ti of the surface.", "bonds_to_the_surface": {"adsorbate Cl (which had bonds to 1 Si) to surface Ti (which had bonds to 5 O)": {"ang": [2.89, 2.89], "bond_index_ICOBI": [0.14, 0.14]}}, "height_of_its_lowest_Cl_over_the_outermost_O_ang": 1.49, "its_most_changed_bonds_free_and_adsorbed_ang": {"Si–Cl": [[2.04, 2.061], [2.04, 2.06]], "Si–H": [[1.473, 1.463], [1.473, 1.471]]}, "largest_move_in_the_slab_but_for_H_ang": {"O": 0.05}, "shortest_distance_to_its_periodic_images_ang": 8.3}, "parts_of_the_energy_eV": {"straining_the_slab": 0.06, "straining_the_adsorbate": 0.02, "joining_the_two_in_those_shapes": -0.91}, "rVV10's_term_within_the_whole_eV": -0.38, "bader_charges_e": {"net_on_the_adsorbate's_atoms": 0.06, "at_its_closest_bonds_before_and_after": {"adsorbate Cl (which had bonds to 1 Si)": [-0.78, -0.76], "surface Ti (which had bonds to 5 O)": [2.33, 2.33]}}, "dipole_of_the_free_adsorbate_debye": 1.12, "shift_of_the_vacuum_level_on_adsorption_eV": -0.74, "vibrations": {"about": "Harmonic and unscaled. The slab is fixed but for atoms bonded to the adsorbate (unless 6.5 or more times as heavy as their partner), so some modes are partly the slab's. The zero-point change is with all of it fixed. The adsorbed list has only modes with over 12% of their kinetic energy on the adsorbate. Modes against the surface are rough, and those under 100 cm⁻¹ aren't listed.", "free_per_cm": [2277, 2264, 956, 874, 713, 596, 584, 522, 186], "adsorbed_per_cm": [2339, 2280, 941, 837, 676, 592, 548, 507, 198, 121, 103], "change_of_zero_point_energy_on_adsorption_eV": 0.03}, "other_relaxed_structures": [{"binding": "1 of its Cl is bonded to 1 Ti of the surface.", "closest_bonds": ["adsorbate Cl (which had bonds to 1 Si) to surface Ti (which had bonds to 5 O), 2.83 Å"], "energy_from_the_same_zero_eV": -0.68}, {"binding": "Its H is near enough to the surface's Ti for a long or partial bond.", "closest_bonds": ["adsorbate H (which had bonds to 1 Si) to surface Ti (which had bonds to 5 O), 2.37 Å"], "energy_from_the_same_zero_eV": -0.49}], "structure": {"about": "In Å, from the slab's nearest atom, with z along the outward normal.", "cell_ang": [[10.972, 0.0, 0.0], [3.312, 10.46, 0.0], [0.0, 0.0, 31.0]], "adsorbate": ["Si 2.62 -1.08 2.28", "H 1.77 0.06 1.93", "H 2.80 -1.32 3.72", "Cl 4.51 -0.83 1.49", "Cl 1.84 -2.82 1.49"], "nearest_atoms_of_the_slab": ["O 0.00 0.00 0.00", "O 2.38 1.74 0.00", "Ti 4.29 -0.86 -1.39", "Ti 1.91 -2.61 -1.39", "O 1.42 -4.48 -1.14", "O 6.22 -0.97 -1.14", "Ti 1.18 0.89 -1.08", "O 2.38 -0.75 -1.10", "O 4.77 1.01 -1.14", "O -0.02 -2.50 -1.14", "O 3.83 -2.73 -1.17", "O 3.81 -5.21 0.00", "O 6.19 -3.47 0.00"]}}, "orbital_levels_from_the_vacuum_eV": {"about": "A thin slab's edges differ from a thick crystal's, and may be those of either face. An empty level within 1.2 eV of the vacuum is left out.", "r²SCAN+rVV10": {"clean_slab_over_the_whole_zone": {"highest_filled": -7.53, "lowest_empty": -5.3}, "free_adsorbate": {"highest_filled": -8.08}, "clean_slab_on_the_mesh": {"highest_filled": -7.59, "lowest_empty": -5.22}, "with_the_adsorbate_on_the_mesh": {"highest_filled": -6.85, "lowest_empty": -4.47, "shares_of_those_on_the_adsorbate": [0.0, 0.0]}}, "HSE06": {"clean_slab_over_the_whole_zone": {"highest_filled": -8.26, "lowest_empty": -4.88}, "free_adsorbate": {"highest_filled": -8.72}, "clean_slab_on_the_mesh": {"highest_filled": -8.33, "lowest_empty": -4.82}, "with_the_adsorbate_on_the_mesh": {"highest_filled": -7.58, "lowest_empty": -4.06, "shares_of_those_on_the_adsorbate": [0.0, 0.0]}}}, "notes_on_the_results": {"doubts": ["In the product from another start the highest filled level lies on the slab, and in HSE06 is 3.3 eV above that of the clean one, when both are counted from the vacuum on the slab's far side. That is close to the clean one's gap on the relaxations' mesh (3.5 eV), given that a transfer of charge also shifts the bands. So electrons have probably gone into the slab's conduction band. That energy may then depend more than usual on the coverage and the functional, and a self-trapped state, which could be lower, wasn't searched for."]}, "runs_below": "They are those on the slab with its adsorbate, and any that ran out of memory. The references' had like inputs, and are left out with their warnings. The first steps were stopped after six on purpose, which the DFT code can call a failure.", "run_times": ["search for poses with the learned potential PET-MAD-S 1.6.0 and D3 (131 atoms): 815 s on 16 vCPUs (Intel Xeon).", "r²SCAN+rVV10 first steps from several poses in the DFT code, 3 runs (131 atoms): 373 to 1,231 s each on 8 vCPUs (AMD EPYC).", "r²SCAN+rVV10 relaxation, 4 runs (131 atoms): 126 to 548 s each on 8 vCPUs (AMD EPYC).", "relaxations with a learned potential, and not DFT (131 atoms): 31 s on one shared H100.", "r²SCAN+rVV10 forces at displaced structures, for vibrations, in the DFT code (131 atoms): 5,074 s on 8 vCPUs (AMD EPYC).", "r²SCAN+rVV10 single point, 5 runs (131 atoms): 329 to 1,495 s each on 16 vCPUs (AMD EPYC, Intel Xeon).", "r²SCAN+rVV10 relaxation (131 atoms): 317 s on 16 vCPUs (Intel Xeon).", "rev-vdW-DF2 and RPBE single points (131 atoms): 157 s on 8 vCPUs (AMD EPYC).", "HSE06 single point, 2 runs (131 atoms): 36 to 225 s each on one H200.", "ωB97M-V single point, 2 runs (131 atoms): 68 to 1,588 s each on one H200.", "rev-vdW-DF2 and RPBE single points (131 atoms): 625 s on 16 vCPUs (AMD EPYC).", "r²SCAN+rVV10 single point (131 atoms): 1,022 s on 32 vCPUs (AMD EPYC)."]}